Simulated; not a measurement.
{"film": "Co", "face": "Co(0001)", "precursor": "Co(iPr-amd)2", "co_reactants": ["O2", "NH3"], "abbreviations": {"HiPr-amd": "N,N'-diisopropylacetamidine, C8H18N2", "iPr-amd": "N,N'-diisopropylacetamidinate, C8H17N2"}, "about": "A calculated cycle of thermal atomic layer deposition (ALD), in growth on one face of the film itself, so it says nothing of nucleation on another material. Its values are calculated, and use a measurement only where they say so. The precursor and the process may never have been tried, and volatility wasn't calculated. * marks an adsorbed species, (g) a gas and (s) a solid. Formulas show which atoms are joined, and no multiple bonds.", "caveat": "In rev-vdW-DF2's tests of this slab with Cl, CO and an adatom, a finer k-mesh than the energies' moved an energy of adsorption by up to 0.02 eV (1.2%), a wider cell (where the site was the same) by 0.01 eV (0.7%), and more held layers by 0.02 eV (0.9%), where the percentages are of those energies' mean size. r²SCAN+rVV10 makes the clean slab a stronger magnet than rev-vdW-DF2 does (1.80 μB an atom against 1.67), and can stand apart on it: counted from CH₄ and H₂, it puts a C atom 0.67 eV higher, against at most 0.13 on the pure metals without spin.", "series": ["Thermal ALD on Co(0001) with O2 and then NH3, in which the metal's precursor changes", "Thermal ALD on Co(0001) from Co(iPr-amd)2, in which the co-reactant changes", "Thermal ALD from Co(iPr-amd)2 and O2 and then NH3, in which the film or its face changes"], "conditions": "Co(iPr-amd)2 at 10 Pa for 2 s, then O2 at 100 Pa for 10 s, then NH3 at 100 Pa for 10 s, each followed by 5 s in vacuum.", "method": {"slab": "The slab was cut from the crystal at rev-vdW-DF2's lattice (a = 2.478, c = 4.003 Å), and is 6.0 Å thick, with its lowest 50% of atoms held. It's a magnet in rev-vdW-DF2, with up to 1.7 μB on an atom, and the learned potentials that proposed its structures take no spin.", "dft": "Plane-wave PAW DFT in our DFT code. Each adsorbed fragment and each step was calculated alone on a slab about 11 to 14 Å wide. Learned potentials proposed poses and paths, and rev-vdW-DF2 gave the structures and the adsorbates' harmonic vibrations. r²SCAN+rVV10, optB88-vdW and RPBE are single points on those. optB88-vdW is close kin to rev-vdW-DF2, so their agreement shows little. RPBE has no dispersion, and can leave a molecule unbound on those structures, which acts as a false barrier to its landing, so its kinetics means little for bulky precursors.", "network": "The steps were listed by rule: the loss of each ligand, the scissions of small fragments, chosen transfers of H and of ligands, and the ways to volatile products. A step outside that list may be faster. A metal complex or silane that any of our cycles doses is taken only in the pose in which it lands, even where a step makes it on the face. Some have a form that is lower by 0.2 to about 2 eV, so such a step can be far too slow. A larger ligand breaks down only by the one or two routes that a rough search with the learned potential PET-MAD found easiest, and takes H in one order. That choice matters: for one Ru precursor, adding other cycles' carbon fragments cut the growth 7 to 600 times, and the precursor's own deposition thousands of times.", "rates": "Harmonic transition-state theory, on the adsorbates' own modes less a saddle's lowest, with those under 50 cm⁻¹ raised to that, and ideal gases with their full entropy. There's no tunnelling, and equivalent paths count once. Diffusion and a molecule's landing in its adsorbed state are assumed to have no barrier. An atom joins or leaves a solid, with no barrier, as a bare adatom. On a flat face a lone one usually lies well above the solid, so the last ligand may leave more easily at a real step or island. A metal atom can also do so with one of the face's O, as at a kink, and in a further run with one halogen. Either can give etching, which may or may not be real. Where DFT's layers of a compound film's own elements, or of Al or Zn, gather into islands, atoms also pass straight between those and the solids, which can speed etching as well as growth, though a step's values are a lone adatom's. Other atoms first have to leave theirs.", "simulation": "Our own mean-field rate equations, with 15 sites a nm² and nothing fitted to measurements, ran from the clean face for up to 100 cycles. Residues can go on building up for thousands, so even a growth that isn't marked as still changing may later fall, or stop. By-products never return, one with a metal, Si or B but no C or H leaves no faster than its vapour pressure in that functional allows (where it isn't also a reactant, and the calculated solids and 100 Pa of O2 can make it up; RPBE's is often many powers of ten above the others', and can give false etching), and the face keeps its structure. In a cycle, residues stay on top and block the face, and a solid that their chemical potentials favour is only noted. The precursor was also run by itself, on the steps that all its cycles on this face share, and once more with its metal's carbides, nitrides, oxides and phosphides free to grow and one atomic layer of the film within reach. Any carbon of its own can also become graphite, with no barrier, in a third such run, and in no other. In those three its own O, and its N except on a nitride, are crowded as its other fragments are. No other solid has a surface of its own, so the model can miss the growth of an oxide that ends a real window. The cycles ended sooner only where they repeated exactly, or were very slow to integrate. Any others are marked as still changing if their deposit varied by over 5% plus 0.005 atoms a nm² in the last 30, unless they swing. A swing's mean can depend on the time steps. Bare foreign adatoms that are under 1e-20 a site name no solid, unless the face also holds islands of them, or bare carbon chains.", "crowding": "A fragment's binding weakens as in DFT's layers of it, or of one with the same two or more atoms other than H, and steeply beyond the densest, which a small cell can make too sharp for a large ligand. Any other, and NH3, is raised by the layer's spreading pressure times its van der Waals footprint, and if it's volatile by at most its binding. Any attraction in DFT's layers is left out, unless single atoms gather into islands. A gas with a calculated vapour pressure counts as volatile above 1e-4 Pa, a sharp switch that can itself start or stop the growth. Only this cycle's own layers lend their curves, so another cycle on this face may crowd the same fragment differently. A molecule that may lie on top of the layer takes almost no room, so one that evaporates slowly can pile up past a layer. A metal complex's saddle is raised as its reactants are, and any other by the mean of its two sides. There are no hydrogen bonds between unlike species, so NH3 and H2O are hindered too much. In 5678 of our rev-vdW-DF2 calculations of a fragment or a saddle in a layer of another, made after this rule was chosen, the mean rise was 0.52 eV, and 0.80 eV by this rule, whose mean error was 0.50 eV (77% of the rises' mean size). 40% of those layers were of O, CO, Cl or F, and 75% on pure metals. A full layer can jam, since a step's products need their whole size in it, which can give a false lack of growth. Growth can be very sensitive to those sizes: making one residue 7% smaller cut one cycle's a hundredfold, and giving fragments that differ only in H their own sizes, in place of one, moved some onsets by over 200 K, in several functionals alike. The model also assumes that H crowds only H, that bare metal atoms crowd only each other, that a co-reactant's own O, N, halogen, Si, B, Al or Zn species crowd only each other (but for O beside a halide or oxide precursor), and that all the rest crowd each other. In DFT's layers those groups do crowd each other. The assumption stands in for a real layer's defects and for reactions on top of it, so the groups' amounts can add up to more than a real face holds. One further run has a single group. Where a layer was calculated in two cells, and its lone fragment binds more strongly in the wider one than in the narrower, that gain is left out, as is any smaller repulsion."}, "checks_against_measurements": ["This model missed our pass mark against published processes (70% of each outcome right, and temperatures within 50 K, better than guessing their median and 75% in order). So did an earlier version, whose cases guided its changes. It ran at its own doses, on flat faces, and is fitted to no case, but wasn't built blind to any. Growth counted, self-limited or not, at any temperature that the paper tried, unless one foreign solid stayed favoured. The figures are rev-vdW-DF2's. Its new cases are too few for a pass. Of 6 processes that grew the metal, it grew it in 3, but all of those are just old cases with one more dose. In 6 that grew an oxide or a nitride, it grew no metal, but nothing else either. For 7 precursors, its temperatures of decomposition were a mean 219 K from the published ones (42% of the absolute temperature; +162 K with its sign), or 120 K (23%; +40 K) if their carbon can become graphite, against 85 K for guessing their median. Many of the published ones are only upper bounds, and one is disputed. On the old cases, which are no test of the changes, it grew the metal in 19 of the 24 that did (RPBE in 4, and rev-vdW-DF2 in 2 if every adsorbate crowds every other), and wrongly in 3 of the 11 that didn't. It was off by 78 K (16%; +58 K) in 18 lowest reported temperatures of growth, against 47 K for guessing, and by 267 K (50%; +255 K) in 8 of decomposition, or 126 K (24%; +37 K) with graphite, against 86 K. Temperatures outside 50 to 650 °C count as those ends, and without graphite 9 of the 15 precursors didn't decompose below 650 °C. Most of the processes that grew the metal burn the ligands of Ru, Rh or Ir, and none confirms the model's growth from a chloride, or of a silicide or an aluminide.", "The model also missed our pass mark on published processes for Co, Cu, Ni, Pt, W and four nitrides, with no silicide or aluminide among them. They were listed beforehand, but the model was then changed after runs on closely related cycles, and a few weren't calculated. In rev-vdW-DF2 it grew the metal in 13 of 15 that did (7 if every adsorbate crowds every other, and 4 in RPBE), though two of those were only a Cu precursor's own decomposition. The count stayed at 13 until more of nitrogen's steps were added, which made it 14, but that came after these results had been seen, so the gain is no test. It grew the metal in just 2 of 12 more that had been set aside as poorer tests. It grew a conducting nitride in 2 of 10 that did, and only from 450 °C. Of 28 that gave an oxide, another nitride or nothing, it wrongly grew the conductor in 11 (4 with that crowding), and nothing in 14. With O₂ or O₃ as the only co-reactant, all 12 processes of Co, Cu, Ni and W really gave oxides, but it gave the metal in 7. It was off by a mean 122 K (23% of the absolute temperature; +89 K with its sign) in 11 lowest reported temperatures of growth, most of all on the nitrides, against 79 K for guessing their median. In 11 temperatures of decomposition, many only bounds and none on Cu or Ni, it was off by 264 K (51%; +264 K), or 135 K (26%; +84 K) with graphite, against 66 K. Those figures count as 650 °C the 2 that didn't grow below that, and the 7 that didn't decompose (1 with graphite).", "Against the tabulated enthalpies of 26 whole reactions of 12 precursors (halides, carbonyls and RuO₄), for each molecule of precursor, the mean absolute error was 1.57 eV (47% of the mean size) in rev-vdW-DF2, 1.59 (47%) in r²SCAN+rVV10, 1.94 (57%) in optB88-vdW and 1.76 (52%) in RPBE. Every one was too far uphill in every method, so the methods' spread doesn't show this error. VASP repeated three of them in all but RPBE, and was a further 0.05 to 0.36 eV uphill (2% to 13% of the error). In rev-vdW-DF2, 93 differences between them of over 0.3 eV (5.1 on average) were 15% off, and 95% had the right sign. So rev-vdW-DF2 missed our pass mark (0.5 eV and 15%). For 3 that burn two precursors' ligands, the mean absolute error was 5.53 eV (8.9% of the mean size) in rev-vdW-DF2, 4.46 (7.1%) in r²SCAN+rVV10, 5.67 (9.1%) in optB88-vdW and 4.88 (7.8%) in RPBE. So rev-vdW-DF2 missed our pass mark (the same).", "Against 15 barriers of small molecules on Ru, Rh, Ir and NiAl, derived from measurements (three are those of functionals that match molecular beams, one of them RPBE), the mean absolute error was 0.41 eV (46% of the mean size) in rev-vdW-DF2, 0.50 (55%) in r²SCAN+rVV10, 0.35 (39%) in optB88-vdW and 0.16 (18%) in RPBE. On average rev-vdW-DF2 put the 7 from the gas 0.56 eV (77%) too low, the 5 splittings on the surface 0.29 eV (31%) too low and the 3 recombinations 0.28 eV (22%) too high. In rev-vdW-DF2, 29 differences between them of over 0.2 eV (0.87 on average) were 58% off, and 86% had the right sign. So rev-vdW-DF2 missed our pass mark (0.2 eV and 25%, with differences under 50% off and 85% right in sign). RPBE met it. Trends between faces are barely tested. No measured case had a halogen, a precursor or a large ligand, or was on Mo or a silicide.", "Against 9 binding energies of H, O and small molecules on Ru, Rh and Ir, derived from measurements, the mean absolute error was 0.33 eV (29% of the mean size) in rev-vdW-DF2, 0.49 (43%) in r²SCAN+rVV10, 0.33 (29%) in optB88-vdW and 0.29 (25%) in RPBE. In rev-vdW-DF2, all of them were too strong. RPBE's error is mostly that of NH₃ and two alkanes, which it binds too weakly or not at all. In rev-vdW-DF2, 7 differences between them of over 0.2 eV (0.61 on average) were 25% off, and 100% had the right sign. So rev-vdW-DF2 missed our pass mark (0.2 eV and 25%, with differences under 50% off and 85% right in sign). Trends between faces are barely tested. No measured case had a halogen, a precursor or a large ligand, or was on Mo or a compound."], "this_network": {"fragments": 105, "steps": {"with a saddle": 203, "with no saddle on their lowest proposed path": 2, "with an estimated top": 3, "left out for want of a value": 1}, "layers": 17, "left_out": ["CH3NH2* → CH3* + NH2*"]}, "how_steps_are_given": "Each functional's list is the reaction energy and the barrier (electronic, in eV), and log10 of the rate constant per second at 200, 300 and 400 °C. All are for the bare face, and count from reactants that lie apart, so crowding changes them. A rate is the constant times each reactant's coverage, and a landing's is for one site at its dose's pressure. The bonds and the prefactor are rev-vdW-DF2's, and the prefactor goes with the electronic barrier at 300 °C. The lists of fastest steps rank only scissions, chosen transfers and desorption, and not additions or most other reverse steps, which may be faster.", "cycle": {"simulation": "rev-vdW-DF2's at 350 °C", "outcome": "self-limited growth", "its last cycle's balance for each Co atom, to two figures, without traces but with side reactions, which an endless supply of gas can make huge": "Co(iPr-amd)2(g) + 12 O2(g) → Co(s) + 0.087 CH3CN(g) + 11 CO2(g) + 3.8 HCN(g) + 0.58 CO(g) + 14 H2(g) + 0.057 N2(g) + 0.4 H2O(g)", "route": "One closed route along that cycle's net flows, for one unit of Co. Others run beside it, so its net reaction needn't be the balance. On balance this route takes up no NH3.", "net": {"reaction": "Co(iPr-amd)2(g) + 12 O2(g) → Co(s) + 12 CO2(g) + 4 HCN(g) + 15 H2(g)", "electronic energy, and free energy at 200, 300 and 400 °C with each gas at 1 bar, in eV": {"rev-vdW-DF2": [-36.83, -50.88, -53.18, -55.52], "r²SCAN+rVV10": [-33.95, -48.0, -50.31, -52.65], "optB88-vdW": [-37.28, -51.33, -53.63, -55.97], "RPBE": [-38.07, -52.12, -54.42, -56.76]}, "agreement": "The functionals agree on the sign at 300 °C, where they differ by up to 4.11 eV, or 8% of its mean size.", "by_other_methods": {"about": "Enthalpy at 298 K, partly from measurement. The gases and the solid's free atoms are in each method, in Gaussians, with rev-vdW-DF2's vibrations. The atoms condense by their elements' measured enthalpies of sublimation (CRC Handbook, 2000), and a compound forms from its elements in rev-vdW-DF2. It has no spin–orbit coupling, whose lowering of a heavy atom would put deposition further downhill. No rate or simulation uses it. Against the tabulated enthalpies of 12 reductions of gaseous halides and oxides by H₂, the mean absolute error was 0.46 eV (20% of the mean size) in ωB97M-V, 0.55 (23%) in ωB97M(2) and 0.35 (15%) in CCSD(T). So ωB97M-V missed our pass mark (0.5 eV and 15%). On the 26 reactions by which the slabs' methods were checked, the mean absolute error was 0.72 eV (21% of the mean size) in ωB97M-V, 0.85 (25%) in ωB97M(2) and 0.32 (9.4%) in CCSD(T). On the 3 that burn ligands, the mean absolute error was 1.68 eV (2.7% of the mean size) in ωB97M-V, 1.68 (2.7%) in ωB97M(2) and 0.32 (2.1%) in CCSD(T) (on the 1 that gave a value). No scored case had Rh or Ir. The double hybrid ωB97M(2) can break down on Ni and Co complexes: it gives 4.0 eV for Ni(CO)4 → Ni + 4 CO, over twice CCSD(T)'s 1.9. No scored case had Co.", "enthalpy_at_25_°C_eV": {"ωB97M-V": -40.25, "ωB97M(2)": -40.84}}}, "doses": [{"dose": "Co(iPr-amd)2", "sum": "Co(iPr-amd)2(g) → Co(s) + 4 HCN(g) + 15 H2(g) + 12 C*", "steps": [{"step": "Co(iPr-amd)2(g) → Co(iPr-amd)2*", "rev-vdW-DF2": [-3.02, 0.0, 3.6, 3.6, 3.6], "r²SCAN+rVV10": [-3.11, 0.0, 3.6, 3.6, 3.6], "optB88-vdW": [-3.23, 0.0, 3.6, 3.6, 3.6], "RPBE": [1.28, 1.28, -18.5, -16.0, -14.3]}, {"step": "Co(iPr-amd)2* → Co(iPr-amd)* + iPr-amd*", "note": "Its top is the highest of several saddles.", "rev-vdW-DF2": [-0.56, 0.71, 5.1, 6.4, 7.3], "r²SCAN+rVV10": [-0.61, 0.5, 7.5, 8.3, 8.9], "optB88-vdW": [-0.42, 0.79, 4.3, 5.7, 6.7], "RPBE": [-0.76, 1.03, 1.7, 3.6, 4.9], "bonds_at_the_saddle": "Co–N 2.87 Å", "log10_prefactor": 12.7}, {"step": "iPr-amd* → CH3CH(CH2)NC(CH3)NCH(CH3)CH3* + H*", "times": "2", "rev-vdW-DF2": [-0.18, 0.77, 5.5, 6.6, 7.4], "r²SCAN+rVV10": [-0.29, 0.87, 4.4, 5.7, 6.7], "optB88-vdW": [0.01, 0.94, 3.7, 5.1, 6.2], "RPBE": [0.35, 1.31, -0.3, 1.9, 3.4], "bonds_at_the_saddle": "C–H 1.58 Å", "log10_prefactor": 13.4}, {"step": "CH3CH(CH2)NC(CH3)NCH(CH3)CH3* → CH3CH(CH)NC(CH3)NCH(CH3)CH3* + H*", "times": "2", "rev-vdW-DF2": [-0.08, 0.54, 8.9, 9.7, 10.3], "r²SCAN+rVV10": [0.06, 0.83, 5.8, 7.2, 8.1], "optB88-vdW": [-0.08, 0.58, 8.4, 9.3, 10.0], "RPBE": [-0.18, 0.65, 7.7, 8.7, 9.5], "bonds_at_the_saddle": "C–H 1.70 Å", "log10_prefactor": 14.5}, {"step": "CH3CH(CH)NC(CH3)NCH(CH3)CH3* → CH3CH(CH)NC(CH3)NCH(CH2)CH3* + H*", "times": "2", "rev-vdW-DF2": [-0.06, 0.74, 6.5, 7.6, 8.4], "r²SCAN+rVV10": [-0.07, 0.92, 4.6, 6.0, 7.0], "optB88-vdW": [0.13, 0.82, 5.6, 6.9, 7.8], "RPBE": [0.39, 0.95, 4.2, 5.7, 6.8], "bonds_at_the_saddle": "C–H 1.57 Å", "log10_prefactor": 14.1}, {"step": "CH3CH(CH)NC(CH3)NCH(CH2)CH3* → CH3CH(CH)NC(CH3)NCH(CH)CH3* + H*", "times": "2", "rev-vdW-DF2": [-0.2, 0.56, 8.6, 9.4, 10.0], "r²SCAN+rVV10": [-0.4, 0.76, 6.4, 7.6, 8.5], "optB88-vdW": [-0.17, 0.52, 8.9, 9.7, 10.3], "RPBE": [-0.14, 0.48, 9.4, 10.1, 10.6], "bonds_at_the_saddle": "C–H 1.68 Å", "log10_prefactor": 14.3}, {"step": "CH3CH(CH)NC(CH3)NCH(CH)CH3* → CH3CH(C)NC(CH3)NCH(CH)CH3* + H*", "times": "2", "rev-vdW-DF2": [-0.09, 0.48, 9.0, 9.8, 10.3], "r²SCAN+rVV10": [0.47, 0.93, 4.2, 5.8, 6.9], "optB88-vdW": [-0.09, 0.5, 8.8, 9.6, 10.2], "RPBE": [-0.13, 0.51, 8.7, 9.5, 10.1], "bonds_at_the_saddle": "C–H 1.59 Å", "log10_prefactor": 14.0}, {"step": "CH3CH(C)NC(CH3)NCH(CH)CH3* → CH3CH(CH)NC(CH3)N* + CH3CHC*", "times": "2", "rev-vdW-DF2": [-0.54, 0.58, 7.8, 8.8, 9.5], "r²SCAN+rVV10": [-0.9, 0.26, 11.3, 11.6, 11.9], "optB88-vdW": [-0.5, 0.62, 7.4, 8.4, 9.2], "RPBE": [-0.53, 0.82, 5.2, 6.7, 7.7], "bonds_at_the_saddle": "C–N 2.01 Å", "log10_prefactor": 13.9}, {"step": "CH3CH(CH)NC(CH3)N* → CH3CH(C)NC(CH3)N* + H*", "times": "2", "rev-vdW-DF2": [-0.21, 0.53, 8.7, 9.5, 10.1], "r²SCAN+rVV10": [0.38, 0.8, 5.9, 7.2, 8.1], "optB88-vdW": [-0.24, 0.57, 8.3, 9.2, 9.8], "RPBE": [-0.41, 0.62, 7.7, 8.7, 9.4], "bonds_at_the_saddle": "C–H 1.69 Å", "log10_prefactor": 14.2}, {"step": "CH3CH(C)NC(CH3)N* → CH3C(N)N* + CH3CHC*", "times": "2", "rev-vdW-DF2": [-0.18, 0.75, 6.0, 7.3, 8.2], "r²SCAN+rVV10": [-0.38, 0.47, 8.9, 9.7, 10.2], "optB88-vdW": [-0.1, 0.81, 5.3, 6.7, 7.7], "RPBE": [0.06, 1.08, 2.4, 4.3, 5.7], "bonds_at_the_saddle": "C–N 2.04 Å", "log10_prefactor": 13.8}, {"step": "CH3C(N)N* → CH3CN* + N*", "times": "2", "rev-vdW-DF2": [-0.34, 0.81, 5.2, 6.7, 7.7], "r²SCAN+rVV10": [-0.01, 1.06, 2.5, 4.4, 5.8], "optB88-vdW": [-0.33, 0.78, 5.4, 6.8, 7.8], "RPBE": [-0.22, 0.84, 4.9, 6.4, 7.5], "bonds_at_the_saddle": "C–N 1.96 Å", "log10_prefactor": 13.7}, {"step": "CH3CHC* → CH2CHC* + H*", "times": "4", "rev-vdW-DF2": [-0.06, 0.84, 5.1, 6.4, 7.4], "r²SCAN+rVV10": [-0.16, 0.99, 3.6, 5.1, 6.3], "optB88-vdW": [0.1, 0.95, 4.1, 5.5, 6.6], "RPBE": [0.33, 1.13, 2.0, 3.9, 5.2], "bonds_at_the_saddle": "C–H 1.57 Å", "log10_prefactor": 13.9}, {"step": "CH2CHC* → CHCHC* + H*", "times": "4", "rev-vdW-DF2": [-0.05, 0.45, 9.6, 10.2, 10.7], "r²SCAN+rVV10": [0.1, 0.67, 7.3, 8.3, 9.1], "optB88-vdW": [-0.01, 0.5, 9.0, 9.8, 10.3], "RPBE": [0.05, 0.56, 8.4, 9.3, 9.9], "bonds_at_the_saddle": "C–H 1.66 Å", "log10_prefactor": 14.2}, {"step": "CH3CN* → CH2CN* + H*", "times": "2", "rev-vdW-DF2": [0.39, 0.87, 5.1, 6.4, 7.4], "r²SCAN+rVV10": [0.44, 1.07, 2.9, 4.7, 5.9], "optB88-vdW": [0.45, 0.96, 4.0, 5.6, 6.7], "RPBE": [0.56, 1.07, 2.9, 4.6, 5.9], "bonds_at_the_saddle": "C–H 1.60 Å", "log10_prefactor": 14.0}, {"step": "CH2CN* → CHCN* + H*", "times": "2", "rev-vdW-DF2": [0.15, 0.84, 5.3, 6.6, 7.6], "r²SCAN+rVV10": [0.02, 0.94, 4.2, 5.8, 6.8], "optB88-vdW": [0.22, 0.9, 4.6, 6.1, 7.1], "RPBE": [0.3, 0.96, 4.0, 5.6, 6.7], "bonds_at_the_saddle": "C–H 1.59 Å", "log10_prefactor": 14.0}, {"step": "CHCHC* → CHC* + CH*", "times": "4", "rev-vdW-DF2": [-0.07, 0.83, 4.9, 6.4, 7.4], "r²SCAN+rVV10": [-0.01, 0.93, 3.8, 5.5, 6.6], "optB88-vdW": [-0.05, 0.88, 4.4, 5.9, 7.1], "RPBE": [-0.01, 0.91, 4.1, 5.7, 6.8], "bonds_at_the_saddle": "C–C 2.00 Å", "log10_prefactor": 13.7}, {"step": "CHCN* → CN* + CH*", "times": "2", "rev-vdW-DF2": [-0.37, 0.61, 6.1, 7.2, 8.0], "r²SCAN+rVV10": [-0.04, 0.8, 4.1, 5.6, 6.6], "optB88-vdW": [-0.41, 0.58, 6.4, 7.5, 8.2], "RPBE": [-0.31, 0.67, 5.5, 6.7, 7.6], "bonds_at_the_saddle": "C–C 2.24 Å", "log10_prefactor": 12.6}, {"step": "CHC* → CH* + C*", "times": "4", "rev-vdW-DF2": [0.49, 1.36, -1.0, 1.4, 3.2], "r²SCAN+rVV10": [1.23, 1.84, -6.2, -2.9, -0.5], "optB88-vdW": [0.47, 1.36, -1.1, 1.3, 3.1], "RPBE": [0.66, 1.48, -2.4, 0.3, 2.2], "bonds_at_the_saddle": "C–C 1.91 Å", "log10_prefactor": 13.3}, {"step": "CH* → C* + H*", "times": "8", "rev-vdW-DF2": [0.28, 1.03, 3.3, 5.1, 6.3], "r²SCAN+rVV10": [0.4, 1.22, 1.3, 3.4, 4.9], "optB88-vdW": [0.33, 1.09, 2.7, 4.5, 5.9], "RPBE": [0.44, 1.2, 1.6, 3.6, 5.1], "bonds_at_the_saddle": "C–H 1.66 Å", "log10_prefactor": 14.2}, {"step": "CN* + H* → HCN*", "times": "2", "rev-vdW-DF2": [-0.03, 0.89, 4.2, 5.9, 7.0], "r²SCAN+rVV10": [0.04, 1.07, 2.4, 4.3, 5.7], "optB88-vdW": [-0.03, 0.91, 4.0, 5.7, 6.9], "RPBE": [-0.04, 0.91, 4.0, 5.7, 6.9], "bonds_at_the_saddle": "C–H 1.60 Å", "log10_prefactor": 13.7}, {"step": "CH* + N* → HCN*", "times": "2", "rev-vdW-DF2": [0.03, 1.24, -0.1, 2.2, 3.9], "r²SCAN+rVV10": [-0.79, 0.91, 3.4, 5.1, 6.3], "optB88-vdW": [0.06, 1.26, -0.3, 2.0, 3.7], "RPBE": [-0.16, 1.16, 0.8, 3.0, 4.5], "bonds_at_the_saddle": "C–N 1.89 Å", "log10_prefactor": 13.1}, {"step": "HCN* → HCN(g)", "times": "4", "rev-vdW-DF2": [1.91, 1.91, -3.1, 0.4, 2.8], "r²SCAN+rVV10": [2.08, 2.08, -4.9, -1.1, 1.5], "optB88-vdW": [1.76, 1.76, -1.4, 1.7, 3.9], "RPBE": [1.01, 1.01, 6.5, 8.3, 9.5], "log10_prefactor": 17.2}, {"step": "2 H* → H2*, with no saddle by assumption", "times": "15", "note": "Many starts of H2* fell apart as they relaxed on the learned potential PET-MAD, so the simulation lets it split and rejoin with no saddle, beside any path that has one. DFT didn't test that.", "reaction_energy_eV": {"rev-vdW-DF2": 0.81, "r²SCAN+rVV10": 0.94, "optB88-vdW": 0.78, "RPBE": 0.78}}, {"step": "H2* → H2(g)", "times": "15", "rev-vdW-DF2": [0.29, 0.29, 11.6, 12.0, 12.3], "r²SCAN+rVV10": [0.34, 0.34, 11.0, 11.6, 11.9], "optB88-vdW": [0.22, 0.22, 12.4, 12.7, 12.9], "RPBE": [0.02, 0.02, 13.0, 13.1, 13.1], "log10_prefactor": 14.6}, {"step": "CoO(iPr-amd)* → CoO* + iPr-amd*", "rev-vdW-DF2": [0.63, 0.93, 3.2, 4.9, 6.1], "r²SCAN+rVV10": [0.65, 0.95, 3.1, 4.8, 6.0], "optB88-vdW": [0.64, 0.94, 3.2, 4.9, 6.1], "RPBE": [0.58, 1.11, 1.4, 3.4, 4.8], "bonds_at_the_saddle": "Co–N 2.86 Å", "log10_prefactor": 13.1}, {"step": "CoO* → Co(s) + O*, as at a kink, with no saddle by assumption", "reaction_energy_eV": {"rev-vdW-DF2": -1.29, "r²SCAN+rVV10": -0.96, "optB88-vdW": -1.24, "RPBE": -1.21}}, {"step": "Co(iPr-amd)* + O* → CoO(iPr-amd)*", "rev-vdW-DF2": [-0.26, 0.45, 8.9, 9.8, 10.4], "r²SCAN+rVV10": [-0.55, 0.25, 11.1, 11.5, 11.8], "optB88-vdW": [-0.25, 0.42, 9.2, 10.0, 10.6], "RPBE": [-0.15, 0.2, 11.6, 11.9, 12.2], "bonds_at_the_saddle": "Co–O 2.54 Å", "log10_prefactor": 13.7}]}, {"dose": "O2", "sum": "12 O2(g) + 12 C* → 12 CO2(g)", "steps": [{"step": "O2(g) → O2*", "times": "12", "rev-vdW-DF2": [-0.83, 0.0, 5.2, 5.1, 5.1], "r²SCAN+rVV10": [-0.85, 0.0, 5.2, 5.1, 5.1], "optB88-vdW": [-0.87, 0.0, 5.2, 5.1, 5.1], "RPBE": [-0.15, 0.0, 3.5, 3.3, 3.3]}, {"step": "O2* → 2 O*, with no saddle by assumption", "times": "12", "note": "Many starts of O2* fell apart as they relaxed on the learned potential PET-MAD, so the simulation lets it split and rejoin with no saddle, beside any path that has one. DFT didn't test that.", "reaction_energy_eV": {"rev-vdW-DF2": -4.69, "r²SCAN+rVV10": -4.82, "optB88-vdW": -4.71, "RPBE": -4.36}}, {"step": "C* + O* → CO*", "times": "12", "rev-vdW-DF2": [-0.54, 1.74, -5.0, -1.8, 0.5], "r²SCAN+rVV10": [-0.79, 1.6, -3.5, -0.6, 1.5], "optB88-vdW": [-0.55, 1.76, -5.2, -1.9, 0.4], "RPBE": [-0.97, 1.66, -4.1, -1.0, 1.1], "bonds_at_the_saddle": "C–O 1.80 Å", "log10_prefactor": 13.5}, {"step": "CO* + O* → CO2*", "times": "12", "rev-vdW-DF2": [1.2, 1.43, -2.2, 0.5, 2.4], "r²SCAN+rVV10": [1.07, 1.16, 0.7, 2.8, 4.4], "optB88-vdW": [1.15, 1.41, -2.0, 0.6, 2.5], "RPBE": [0.49, 1.3, -0.8, 1.6, 3.3], "bonds_at_the_saddle": "O–C 1.59 Å", "log10_prefactor": 13.0}, {"step": "CO2* → CO2(g)", "times": "12", "rev-vdW-DF2": [0.16, 0.16, 12.5, 12.6, 12.7], "r²SCAN+rVV10": [0.23, 0.23, 11.7, 12.0, 12.1], "optB88-vdW": [0.21, 0.21, 11.9, 12.1, 12.3], "RPBE": [-0.07, 0.0, 13.0, 13.1, 13.1], "log10_prefactor": 14.0}]}]}, "competing_reactions": {"fastest_steps_of_each_reactant_and_ligand": {"Co(iPr-amd)2*": [{"step": "Co(iPr-amd)2* → Co(iPr-amd)* + iPr-amd*", "values": "as above"}, {"step": "Co(iPr-amd)2* + H* → Co(iPr-amd)* + HiPr-amd*", "note": "Its top is the highest of several saddles.", "rev-vdW-DF2": [-0.19, 0.98, 4.2, 6.0, 7.2], "r²SCAN+rVV10": [0.05, 1.07, 3.2, 5.2, 6.5], "optB88-vdW": [-0.04, 0.98, 4.2, 6.0, 7.2], "RPBE": [-0.2, 0.74, 6.7, 8.0, 9.0], "bonds_at_the_saddle": "Co–N 3.71 Å, N–H 1.45 Å", "log10_prefactor": 14.6}, {"step": "Co(iPr-amd)2* + O* → Co(CH3CH(CH2)NC(CH3)NCH(CH3)CH3)(iPr-amd)* + OH*", "rev-vdW-DF2": [-0.62, 1.09, 2.6, 4.4, 5.6], "r²SCAN+rVV10": [-0.81, 0.92, 4.4, 5.9, 6.9], "optB88-vdW": [-0.47, 1.19, 1.6, 3.5, 4.9], "RPBE": [-0.13, 1.31, 0.3, 2.4, 4.0], "bonds_at_the_saddle": "C–H 1.42 Å, H–O 1.23 Å", "log10_prefactor": 14.0}, {"step": "Co(iPr-amd)2* → Co(iPr-amd)2(g)", "rev-vdW-DF2": [3.02, 3.02, -10.8, -5.1, -1.2], "r²SCAN+rVV10": [3.11, 3.11, -11.7, -5.9, -1.8], "optB88-vdW": [3.23, 3.23, -12.9, -6.9, -2.7], "RPBE": [-1.28, 0.0, 13.0, 13.1, 13.1], "log10_prefactor": 21.4}], "O2*": [{"step": "O2* → 2 O*", "note": "Its lowest proposed path had no saddle. Any further barrier is the height of a pose on that path over the lowest one.", "rev-vdW-DF2": [-4.69, 0.0, 13.0, 13.1, 13.1], "r²SCAN+rVV10": [-4.82, 0.0, 13.0, 13.1, 13.1], "optB88-vdW": [-4.71, 0.0, 13.0, 13.1, 13.1], "RPBE": [-4.36, 0.0, 13.0, 13.1, 13.1], "log10_prefactor": 13.1}, {"step": "O2* → O2(g)", "rev-vdW-DF2": [0.83, 0.83, 7.4, 8.8, 9.8], "r²SCAN+rVV10": [0.85, 0.85, 7.2, 8.7, 9.7], "optB88-vdW": [0.87, 0.87, 7.0, 8.5, 9.5], "RPBE": [0.15, 0.15, 13.0, 13.1, 13.1], "log10_prefactor": 16.1}], "NH3*": [{"step": "NH3* → NH3(g)", "rev-vdW-DF2": [0.91, 0.91, 6.7, 8.2, 9.2], "r²SCAN+rVV10": [0.98, 0.98, 6.0, 7.6, 8.7], "optB88-vdW": [0.9, 0.9, 6.8, 8.2, 9.2], "RPBE": [0.41, 0.41, 12.1, 12.6, 12.9], "log10_prefactor": 16.2}, {"step": "NH3* + O* → NH2* + OH*", "rev-vdW-DF2": [0.24, 0.91, 4.0, 5.5, 6.6], "r²SCAN+rVV10": [-0.07, 0.7, 6.2, 7.4, 8.2], "optB88-vdW": [0.25, 0.9, 4.1, 5.6, 6.7], "RPBE": [0.37, 0.96, 3.4, 5.1, 6.2], "bonds_at_the_saddle": "N–H 2.04 Å, H–O 1.00 Å", "log10_prefactor": 13.5}, {"step": "NH3* + N* → NH2* + NH*", "rev-vdW-DF2": [-0.14, 1.05, 2.8, 4.5, 5.6], "r²SCAN+rVV10": [-0.57, 0.86, 4.8, 6.1, 7.0], "optB88-vdW": [-0.14, 1.05, 2.8, 4.5, 5.6], "RPBE": [-0.08, 1.07, 2.6, 4.3, 5.5], "bonds_at_the_saddle": "N–H 1.17 Å, N–H 1.54 Å", "log10_prefactor": 13.7}, {"step": "NH3* → NH2* + H*", "rev-vdW-DF2": [-0.07, 1.14, 2.2, 4.0, 5.3], "r²SCAN+rVV10": [-0.19, 1.14, 2.2, 4.0, 5.3], "optB88-vdW": [-0.04, 1.2, 1.5, 3.5, 4.8], "RPBE": [0.12, 1.34, 0.1, 2.3, 3.8], "bonds_at_the_saddle": "N–H 1.46 Å", "log10_prefactor": 14.0}], "iPr-amd*": [{"step": "iPr-amd* → CH3CH(CH2)NC(CH3)NCH(CH3)CH3* + H*", "values": "as above"}, {"step": "iPr-amd* + NH3* → HiPr-amd* + NH2*", "rev-vdW-DF2": [0.29, 1.03, 2.5, 4.1, 5.2], "r²SCAN+rVV10": [0.48, 1.04, 2.3, 4.0, 5.1], "optB88-vdW": [0.34, 1.08, 1.9, 3.6, 4.8], "RPBE": [0.68, 1.38, -1.3, 1.0, 2.6], "bonds_at_the_saddle": "N–H 1.42 Å, N–H 1.20 Å", "log10_prefactor": 13.1}, {"step": "iPr-amd* + O* → CH3CH(CH2)NC(CH3)NCH(CH3)CH3* + OH*", "rev-vdW-DF2": [0.13, 1.46, -1.5, 0.9, 2.5], "r²SCAN+rVV10": [-0.17, 1.28, 0.4, 2.4, 3.9], "optB88-vdW": [0.3, 1.61, -3.1, -0.5, 1.4], "RPBE": [0.6, 1.95, -6.7, -3.4, -1.1], "bonds_at_the_saddle": "C–H 1.51 Å, H–O 1.19 Å", "log10_prefactor": 13.7}]}, "the_precursor_alone": {"about": "One dose and purge of the precursor on the clean face at 400 °C, in rev-vdW-DF2's simulation.", "gases_given_off_less_taken_up_per_nm2": {"H2(g)": 14, "HCN(g)": 3.7, "Co(iPr-amd)2(g)": -0.97, "CH3CN(g)": 0.11, "HiPr-amd(g)": 0.014}, "left_on_each_nm2": {"C*": 11, "C2*": 0.18, "CN*": 0.071}, "one_of_its_routes": "Co(iPr-amd)2(g) → Co(s) + 4 HCN(g) + 15 H2(g) + 12 C*", "steps": [{"step": "Co(iPr-amd)2(g) → Co(iPr-amd)2*", "values": "as above"}, {"step": "Co(iPr-amd)2* → Co(iPr-amd)* + iPr-amd*", "values": "as above"}, {"step": "Co(iPr-amd)* → Co* + iPr-amd*", "rev-vdW-DF2": [0.1, 0.55, 6.9, 7.9, 8.6], "r²SCAN+rVV10": [0.1, 0.55, 6.8, 7.8, 8.5], "optB88-vdW": [0.12, 0.57, 6.7, 7.7, 8.4], "RPBE": [0.16, 0.85, 3.7, 5.3, 6.4], "bonds_at_the_saddle": "Co–N 2.61 Å", "log10_prefactor": 12.7}, {"step": "iPr-amd* → CH3CH(CH2)NC(CH3)NCH(CH3)CH3* + H*", "times": "2", "values": "as above"}, {"step": "CH3CH(CH2)NC(CH3)NCH(CH3)CH3* → CH3CH(CH)NC(CH3)NCH(CH3)CH3* + H*", "times": "2", "values": "as above"}, {"step": "CH3CH(CH)NC(CH3)NCH(CH3)CH3* → CH3CH(CH)NC(CH3)NCH(CH2)CH3* + H*", "times": "2", "values": "as above"}, {"step": "CH3CH(CH)NC(CH3)NCH(CH2)CH3* → CH3CH(CH)NC(CH3)NCH(CH)CH3* + H*", "times": "2", "values": "as above"}, {"step": "CH3CH(CH)NC(CH3)NCH(CH)CH3* → CH3CH(C)NC(CH3)NCH(CH)CH3* + H*", "times": "2", "values": "as above"}, {"step": "CH3CH(C)NC(CH3)NCH(CH)CH3* → CH3CH(CH)NC(CH3)N* + CH3CHC*", "times": "2", "values": "as above"}, {"step": "CH3CH(CH)NC(CH3)N* → CH3CH(C)NC(CH3)N* + H*", "times": "2", "values": "as above"}, {"step": "CH3CH(C)NC(CH3)N* → CH3C(N)N* + CH3CHC*", "times": "2", "values": "as above"}, {"step": "CH3C(N)N* → CH3CN* + N*", "times": "2", "values": "as above"}, {"step": "CH3CHC* → CH2CHC* + H*", "times": "4", "values": "as above"}, {"step": "CH2CHC* → CHCHC* + H*", "times": "4", "values": "as above"}, {"step": "CH3CN* → CH2CN* + H*", "times": "2", "values": "as above"}, {"step": "CH2CN* → CHCN* + H*", "times": "2", "values": "as above"}, {"step": "CHCHC* → CHC* + CH*", "times": "4", "values": "as above"}, {"step": "CHCN* → CN* + CH*", "times": "2", "values": "as above"}, {"step": "CHC* → CH* + C*", "times": "4", "values": "as above"}, {"step": "CH* → C* + H*", "times": "8", "values": "as above"}, {"step": "CN* + H* → HCN*", "times": "2", "values": "as above"}, {"step": "CH* + N* → HCN*", "times": "2", "values": "as above"}, {"step": "HCN* → HCN(g)", "times": "4", "values": "as above"}, {"step": "2 H* → H2*, with no saddle by assumption", "times": "15", "values": "as above"}, {"step": "H2* → H2(g)", "times": "15", "values": "as above"}, {"step": "Co* → Co(s)", "reaction_energy_eV": {"rev-vdW-DF2": -1.03, "r²SCAN+rVV10": -0.95, "optB88-vdW": -0.98, "RPBE": -0.94}}]}, "by_thermodynamics": {"about": "Each reactant's most favourable overall reaction by itself or with the film, whatever its rate, among the calculated solids and this network's gases, by rev-vdW-DF2's free energy at 300 °C.", "Co(iPr-amd)2": {"reaction": "Co(iPr-amd)2(g) → Co(s) + 15/2 C(s) + 2 N2(g) + 17/2 CH4(g)", "electronic energy, and free energy at 200, 300 and 400 °C with each gas at 1 bar, in eV": {"rev-vdW-DF2": [-4.5, -11.55, -12.83, -14.09], "r²SCAN+rVV10": [-3.9, -10.94, -12.23, -13.49], "optB88-vdW": [-4.57, -11.61, -12.9, -14.16], "RPBE": [-5.61, -12.66, -13.94, -15.2]}, "agreement": "The functionals agree on the sign at 300 °C, where they differ by up to 1.71 eV, or 13% of its mean size."}, "O2": {"reaction": "3/2 Co(s) + O2(g) → 1/2 Co3O4(s)", "electronic energy, and free energy at 200, 300 and 400 °C with each gas at 1 bar, in eV": {"rev-vdW-DF2": [-4.09, -3.09, -2.89, -2.7], "r²SCAN+rVV10": [-5.02, -4.02, -3.82, -3.63], "optB88-vdW": [-4.46, -3.46, -3.26, -3.07], "RPBE": [-3.03, -2.03, -1.83, -1.63]}, "agreement": "The functionals agree on the sign at 300 °C, where they differ by up to 1.99 eV, or 67% of its mean size."}, "NH3": {"reaction": "NH3(g) → 3/2 H2(g) + 1/2 N2(g)", "electronic energy, and free energy at 200, 300 and 400 °C with each gas at 1 bar, in eV": {"rev-vdW-DF2": [0.84, -0.01, -0.12, -0.24], "r²SCAN+rVV10": [0.99, 0.14, 0.03, -0.09], "optB88-vdW": [0.77, -0.08, -0.19, -0.31], "RPBE": [0.8, -0.05, -0.16, -0.28]}, "agreement": "The functionals disagree on the sign at 300 °C, where they differ by up to 0.22 eV, or 176% of its mean size."}}, "decomposition_in_the_gas": {"method": "Single points in Gaussian bases in our DFT code, on PBE0-D3(BJ) structures, for the single steps that a search with the learned potential OrbMol-v2 found likeliest. Saddles have transition-state theory's rates, and bonds that break without one a ceiling, from rejoining at every collision. The rates are for 10 Pa of the vapour in 100 Pa of N2, and are forward ones alone, so less is lost where the products rejoin. Surfaces, chains and routes of several steps aren't counted, and can be far faster. Against 5 measured rates of silanes' and aluminium alkyls' eliminations at high pressure, the rates were off by a mean factor of 18.1 in ωB97M-V, 19.8 in PBE0-D3(BJ) and 86.0 in r²SCAN-D4. As free-energy barriers, in ωB97M-V, 8 differences between them of over 0.2 eV (0.68 on average) were 29% off, and 100% had the right sign. So ωB97M-V missed our pass mark (tenfold, with differences under 50% off and 85% right in sign). No transition metal's rate was checked, nor the slowing at low pressure. These rates aren't in the simulation.", "Co(iPr-amd)2": {"fastest_at_400_°C": "Co(iPr-amd)2 → CoH(iPr-amd) + CH3CH(CH3)NC(CH3)NC(CH3)CH3", "log10 of the calculated channels' forward rate per second at 200, 300 and 400 °C": {"ωB97M-V": [-5.5, -2.3, 0.0], "PBE0-D3(BJ)": [-6.2, -1.9, 0.3], "r²SCAN-D4": [-5.7, -0.9, 1.3], "ωB97M(2)": [-6.5, -2.5, -0.1]}}, "O2": {"fastest_at_400_°C": "O2 → 2 O", "log10 of a ceiling on the calculated channels' forward rate per second at 200, 300 and 400 °C": {"ωB97M-V": [-48.3, -38.7, -32.0], "PBE0-D3(BJ)": [-49.1, -39.4, -32.5], "r²SCAN-D4": [-51.4, -41.2, -34.1], "ωB97M(2)": [-47.9, -38.4, -31.7], "CCSD(T)": [-45.8, -36.6, -30.2]}}, "NH3": {"fastest_at_400_°C": "NH3 → NH2 + H", "log10 of a ceiling on the calculated channels' forward rate per second at 200, 300 and 400 °C": {"ωB97M-V": [-38.2, -29.6, -23.6], "PBE0-D3(BJ)": [-36.8, -28.6, -22.7], "r²SCAN-D4": [-36.3, -28.1, -22.3], "ωB97M(2)": [-38.4, -29.8, -23.8], "CCSD(T)": [-37.9, -29.4, -23.5]}}}}, "simulated_growth": {"about": "Simulated every 25 °C. Growth is the metal's atoms a nm² in the last cycle, and counts from 0.15. It's unlimited, as in chemical vapour deposition, if it's over 30 or if a dose of the precursor by itself still deposits over a quarter as much after 200 to 1,900 s of it, on the shared steps, which lack any traps or routes that this cycle's add. That deposit may then still be changing, by tenfold or more. What one reactant deposits otherwise is named at about that share, and etching is a net loss of the metal. Such rates assume an endless supply of gas. Self-limited growth needn't be saturated, since the cycle may clear the residues that stop a reactant by itself. A window is where growth is self-limited, the metal's share of the deposit is within 9 at.% of the film's, the precursor doesn't go on depositing with its residues, and no foreign solid is named. One is named only if it's favoured at the end of every dose (in unlimited growth, of the precursor's), among the elements and the incomplete set of compounds, nearly all binary, that were calculated. The face also has to hold over one atom a nm² of each of its foreign elements, even if only in whole ligands, so a solid may be favoured within a window too. Of several, the one that gains most for each of its atoms is named, though another may be more stable. Wherever growth passed those tests as self-limited, up to five cycles were also run with the precursor's dose 100 times as long, and likewise with that of any co-reactant with Al or Zn. The precursor's part of a deposit is its metal, and that co-reactant's is all the rest. Unless that part was then under 4.5 atoms a nm², or under 7.5 times the usual growth, whole runs followed with the dose 10 and 100 times as long, and one that swings gives its mean. A rise from one length to the next is steep if each usual dose's length adds over 0.15 atoms a nm², and over a quarter of the usual growth. Growth doesn't count as self-limited where that part passes 45 atoms a nm² (80 for the precursor on a metal, with a co-reactant of Si or B, or with one of Al or Zn where the precursor alone deposits under 0.15) with or after a steep rise, even if it then levels off. Where the hundredfold dose gave under 45, but over 13.5 and over 22.5 times the usual growth, a dose 1,000 times as long was run too, which counts only if its own rise is steep. All those runs start from the clean face, which a longer dose can poison sooner, so a rise can be missed. The amounts are given up to 400 °C, and not for the further runs. All four functionals put every checked deposition from a halide, a carbonyl or RuO4 too far uphill, by about half of its enthalpy's mean size, so a lack of growth, or etching, may be false even where they agree.", "doubt": "With no Hubbard U, rev-vdW-DF2 forms CoO from its elements with a static energy of -1.58 eV, 32% less in size than r²SCAN+rVV10's -2.33, so it may miss an oxide. As the precursor lands, a ligand already lets go of much of its hold on the metal, so its binding includes that, and its first barriers aren't those of the whole molecule. Whether a search finds such a form is partly chance, and can make similar precursors' binding differ by over 2 eV. The precursor's carbon has no sink in the model's main runs, so any that stays shuts the face, and limits the growth by assumption. A lack of deposition by the precursor alone, or a window's upper end, is therefore no sign that it's stable. In the other limit, if its carbon can also become graphite with no barrier, which may be too easy, the precursor alone first goes on depositing at 375 °C in rev-vdW-DF2. Only bare C atoms and chains become graphite, so any other fragments can jam the face, and delay that by over 100 K. CoO leaves as fast as its vapour pressure in the model allows at 650 °C in RPBE. That rate is an upper bound, and the pressure can be several powers of ten off, so any etching, onset or end of growth there is unsure. Each functional takes free Co(iPr-amd)2 at its own lowest spin, with 1 unpaired electron in rev-vdW-DF2, but 3 in r²SCAN+rVV10 and 3 in RPBE. On the face they all began from rev-vdW-DF2's spin, so one that favours another may bind it too weakly, by up to several tenths of an eV. Near or below the simulated amounts of C*, DFT's layers rebuild the face or react, so their saturation is unsure, and a real face may go on reacting. Whether rev-vdW-DF2 has a window rests on which adsorbates are assumed to crowd each other.", "rev-vdW-DF2": {"outcomes": {"50 to 250 °C": "no growth of Co, with solid Co3O4 favoured", "275 to 650 °C": "self-limited growth"}, "°C": [100, 150, 200, 250, 300, 350, 400], "Co in a cycle": [0, 0, 0, 0, 1.2, 1.4, 1.4], "Co from the precursor alone, with no sink for its carbon": [0, 0, 0, 0, 0, 0, 0], "Co from the precursor alone, if its residues can form solids, and its carbon graphite, with no barrier": [0.0096, 0, 0, 0, 0.016, 0.1, 0.6], "C left in broken ligands by its first dose": [10, 9.6, 8.4, 8.7, 10, 12], "at_250_°C_where_the_cycles_give_no_growth": {"left_on_each_nm2": {"CN*": 1.9, "CoO(iPr-amd)*": 0.89, "CH3C(O)N*": 0.18}}}, "r²SCAN+rVV10": {"outcomes": {"50 to 300 °C": "no growth of Co, with solid Co3O4 favoured", "325 to 650 °C": "self-limited growth"}, "°C": [100, 150, 200, 250, 300, 350, 400], "Co in a cycle": [0, 0, 0, 0, 0, 1.1, 1.1], "Co from the precursor alone, with no sink for its carbon": [0, 0, 0, 0, 0, 0, 0], "Co from the precursor alone, if its residues can form solids, and its carbon graphite, with no barrier": [0, 0.03, 0.31, 2.1, 6.9, 28, 120], "C left in broken ligands by its first dose": [10, 8.7, 6.2, 7.0, 8.8, 9.4, 9.5], "at_300_°C_where_the_cycles_give_no_growth": {"left_on_each_nm2": {"O*": 18, "CH3C(O)N*": 3.3, "CN*": 0.93, "CoO(iPr-amd)*": 0.47}}}, "optB88-vdW": {"outcomes": {"50 to 225 °C": "no growth of Co, with solid Co3O4 favoured", "250 °C": "self-limited growth, with solid Co3O4 favoured", "275 to 650 °C": "self-limited growth"}, "°C": [100, 150, 200, 250, 300, 350, 400], "Co in a cycle": [0, 0, 0, 1.0, 1.6, 1.6, 1.6], "Co from the precursor alone, with no sink for its carbon": [0, 0, 0, 0, 0, 0, 0], "Co from the precursor alone, if its residues can form solids, and its carbon graphite, with no barrier": [0.018, 0.026, 0.0083, 0, 0.018, 0.12, 0.72], "C left in broken ligands by its first dose": [10, 9.6, 9.4, 9.1, 8.8, 10, 12], "at_225_°C_where_the_cycles_give_no_growth": {"left_on_each_nm2": {"O*": 15, "CoO(iPr-amd)*": 1.2, "CH3C(O)N*": 0.98, "CH3C(C)N*": 0.25}}}, "RPBE": {"outcomes": {"50 to 500 °C": "no growth of Co, with solid Co3O4 favoured", "525 to 650 °C": "no growth of Co"}, "°C": [100, 150, 200, 250, 300, 350, 400], "Co in a cycle": [0, 0, 0, 0, 0, 0, 0], "Co from the precursor alone, with no sink for its carbon": [0, 0, 0, 0, 0, 0, 0], "Co from the precursor alone, if its residues can form solids, and its carbon graphite, with no barrier": [0, 0, 0, 0, 0, 0, 0], "C left in broken ligands by its first dose": [0, 0, 0, 0, 0, 0, 0], "at_400_°C_where_the_cycles_give_no_growth": {"left_on_each_nm2": {"O*": 9.6}}}, "rev-vdW-DF2, if every adsorbate crowds every other": {"50 °C": "no growth of Co, with solid C favoured", "75 to 525 °C": "no growth of Co, with solid Co3O4 favoured", "550 °C": "no growth of Co", "575 to 650 °C": "self-limited growth"}}, "one_simulated_cycle": {"about": "Cycle 6 of rev-vdW-DF2's simulation at 350 °C, on each nm². Only the largest amounts are given.", "doses": [{"dose": "Co(iPr-amd)2", "gases_given_off_less_taken_up": {"H2(g)": 20, "HCN(g)": 5.1, "CO2(g)": 4.3, "Co(iPr-amd)2(g)": -1.4, "CO(g)": 0.78, "H2O(g)": 0.55, "CH3CN(g)": 0.12}, "left_after_its_purge": {"C*": 11, "O*": 3.9, "N*": 0.56, "C2*": 0.17}}, {"dose": "O2", "gases_given_off_less_taken_up": {"O2(g)": -16, "CO2(g)": 11, "N2(g)": 0.075}, "left_after_its_purge": {"O*": 14, "CN*": 0.45}}, {"dose": "NH3", "gases_given_off_less_taken_up": {"O2(g)": 0.073}, "left_after_its_purge": {"O*": 14, "CN*": 0.45}}]}, "simulated_window_up_to_400_°C": {"rev-vdW-DF2": "275 to 400 °C", "r²SCAN+rVV10": "325 to 400 °C", "optB88-vdW": "275 to 400 °C", "RPBE": "none", "agreement": "The functionals disagree on whether there is one.", "rev-vdW-DF2, if every adsorbate crowds every other": "none", "rev-vdW-DF2, if the steps whose tops weren't found have no barrier": "275 to 400 °C", "what the precursor's own deposition leaves of each window if its carbon can also become graphite with no barrier": {"rev-vdW-DF2": "275 to 375 °C", "r²SCAN+rVV10": "none", "optB88-vdW": "275 to 375 °C"}, "caveat": "Within rev-vdW-DF2's window, a long dose of the precursor by itself favours solid C. It might go on decomposing on that solid, which the model can't show, so a real window may end far lower.", "solids_within_a_cycle": "At 350 °C rev-vdW-DF2 favours solid C after Co(iPr-amd)2, by 0.72 eV an atom; and Co3O4 after O2, by 0.69 eV an atom; and Co3O4 after NH3, by 0.47 eV an atom. The model keeps such atoms on top, for another dose to remove, so a real film may be less pure, or that solid.", "self-limited growth, without the window's other conditions": {"rev-vdW-DF2": "275 to 400 °C", "r²SCAN+rVV10": "325 to 400 °C", "optB88-vdW": "250 to 400 °C", "RPBE": "none"}}}